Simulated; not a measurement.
{"formula": "Rh4SnSi3", "space_group": "Pm", "property": "Mössbauer parameters", "of": {"nucleus": "119Sn"}, "method": {"name": "r²SCAN", "program": "dft", "known_error": "In our tests its isomer shifts missed 27 measured ones by 0.12 mm/s on average, and its splittings were typically a quarter off, and too large for tin(II)."}, "notes": ["The parameters are for atoms at rest. Velocities are for the γ ray of 23.87 keV. The splitting has the sign of eQVzz, for the excited level's tabulated quadrupole moment Q of −132 mb (Stone, IAEA, INDC(NDS)-0833, 2021).", "The isomer shift is against CaSnO₃ or SnO₂, from the density at the nucleus by a straight line that is fitted to the measured shifts of 27 sites. How well it ranks similar crystals hasn't been tested.", "Spin–orbit coupling is left out, which can move the gradients at and beside Sn. In our tests it moved some heavy elements' by next to nothing, and Bi's in Bi₂Se₃ by over half."], "structure": {"cell": {"a": 5.646, "b": 3.247, "c": 6.543, "beta": 91.1}, "sites": [["Rh", "1a", 0, 0, 0], ["Rh", "1a", 0.4891, 0, 0.0714], ["Rh", "1b", 0.0005, 0.5, 0.6289], ["Rh", "1b", 0.4766, 0.5, 0.5096], ["Sn", "1a", 0.8095, 0, 0.363], ["Si", "1a", 0.3047, 0, 0.7345], ["Si", "1b", 0.1999, 0.5, 0.2214], ["Si", "1b", 0.6803, 0.5, 0.8594]], "relaxed_in": "r²SCAN", "starting_structure": "a calculated one from the Open Quantum Materials Database"}, "values": {"sites": {"Sn": {"isomer_shift_mm_per_s": 1.69, "quadrupole_splitting_mm_per_s": 1.17, "Vzz_1e21_V_per_m2": -13.0, "asymmetry": 0.73, "Vzz_axis": "at 40° to its shortest bond (to Rh)"}}}, "ground_state": {"method": "r²SCAN", "program": "dft", "energy_above_hull_meV_per_atom": 95, "magnetic_order": "none"}, "notes_on_the_results": {"notes": ["By Löwdin's projections, Sn's valence shell holds 1.33 s and 2.60 p electrons, of which the p orbital along the axis of Vzz holds 0.95 electrons, and the two across it 0.82 each on average. These counts move charge from anions to cations, so they compare only between sites with like neighbours, and to about 0.03 electron. In our tests an imbalance of under 0.2 electron followed the gradient poorly. In a few test crystals an s electron was worth about +3.6 mm/s of shift, and a p electron −0.4."]}, "run_times": {"this_property": ["r²SCAN single point with electric field gradients, 2 runs (8 atoms): 56 s (1,540 k-points) and 72 s (3,240 k-points) on 16 vCPUs (Intel Xeon).", "r²SCAN single point (8 atoms, 720 k-points): 36 s on 16 vCPUs (Intel Xeon).", "Together these used 44 vCPU-minutes."]}}